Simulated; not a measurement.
{"reaction": "ReBr4 → ReBr3 + Br", "what": "Loss of Br from rhenium tetrabromide as a radical, in the gas", "about": "Each species is calculated as one uncharged molecule in vacuum, in its lowest form found, whatever its form in a real solid, liquid or vapour. Molecules are chosen to fill series, and some have never been made.", "series": ["Loss of Br from MBr4 as a radical, in the gas", "Loss of X from ReX4 as a radical, in the gas", "Loss of Br from ReBrₙ as a radical, in the gas"], "method": {"program": "The DFT code, in Gaussian basis sets, with all electrons and scalar relativity (X2C).", "structures": "Shapes, conformers and spins were searched with the learned potential OrbMol-v2. The lowest few of each spin were then relaxed in PBE0-D3(BJ), which also gave the harmonic vibrations. That used x2c-TZVPPall on C and H, and the energies' basis on other atoms.", "energies": "Single points on those structures, each with a search for lower electronic states, in x2c-TZVPPall (quadruple zeta from K on) with added diffuse functions, and with no counterpoise correction. Open shells are unrestricted, and so is a singlet where that lowers it. Each species has the spin that is lowest in ωB97M-V, which is the main method. ωB97M(2) is a double hybrid. Its second-order term can fail badly for a partly filled d shell, above all in the first row.", "CCSD(T)": "On restricted Hartree–Fock orbitals, in x2c-TZVPPall, plus MP2's change on going to x2c-QZVPPall with added diffuse functions. Hf to Hg instead have cc-pwCVTZ-PP and cc-pwCVQZ-PP, with core potentials. The valence is correlated, with any shells just under it, and the rest is frozen. It isn't extrapolated to a complete basis.", "thermal_terms": "An ideal gas at 1 bar, of rigid rotors with PBE0-D3(BJ)'s unscaled harmonic vibrations. The entropy of modes under about 100 cm⁻¹ is damped by Grimme's formula. Only one conformer counts, so entropies and free energies of floppy molecules are rough. All the methods share these terms, and the spin–orbit shift.", "charges_and_bond_orders": "Intrinsic charges and spin populations come from the DFT code's own form of intrinsic atomic orbitals, and bond orders are Wiberg–Mayer indices in similar orbitals.", "spin_orbit_coupling": "Its shift is that of self-consistent two-component PBE0, in a triple-zeta basis with spin–orbit core potentials on heavy atoms. A light degenerate radical has its first-order lowering instead, and a free F, Cl or Br atom has its hydride's shift plus that lowering (an atom's from the DFT code's built-in PBE atom)."}, "check_against_measurements": "On 30 measured transition metals' bond enthalpies (nearly all to F, Cl or methyl, and none of them to Zr or Hf), ωB97M-V is off by a mean of 18 kJ/mol (4.8%), and passes the marks that were set beforehand. Its changes between like molecules are 23% off, and 47 of the 49 clear ones have the right sign. The other methods' mean errors are PBE0-D3(BJ) 3.7%, r²SCAN-D4 6.2%, ωB97M(2) 5.3%, CCSD(T) 3.8% on 25. CCSD(T)'s leaves out 1 case with a free Cu atom or opposed spins, withheld by a rule made after this check showed that such values can be far off.", "check_of_the_search": "Of 139 random reactions that were searched again, with 2.5 times the effort and other random starts, 0 of 263 species and 2 of 32 saddles came out over 4 kJ/mol lower. The largest fall in a barrier was 41 kJ/mol (13%). The reaction enthalpies moved by a mean of 0.1 kJ/mol (0.04%). That leaves out 1 whose repeat hadn't ended.", "doubts": ["Some of these results are doubtful; see the notes after them."], "products_less_reactants": {"enthalpy_at_298_K_kJ_per_mol": {"ωB97M-V": 238.4, "PBE0-D3(BJ)": 259.4, "r²SCAN-D4": 276.4, "ωB97M(2)": 266.0, "CCSD(T)": 249.7}, "agreement": "The 5 values agree on its sign. They span 38 kJ/mol, or 16% of ωB97M-V's.", "its_parts_kJ_per_mol": {"ωB97M-V electronic energy": 253.6, "spin–orbit shift": -13.5, "PBE0-D3(BJ) zero-point energy": -2.5, "heating to 298 K": 0.8}, "PBE0-D3(BJ)_entropy_at_298_K_J_per_mol_K": 141, "ωB97M-V_Gibbs_energy_at_1_bar_kJ_per_mol": {"298 K": 196, "500 K": 167, "700 K": 137}, "D3(BJ)_dispersion's_part_of_PBE0's_value_kJ_per_mol": 11.3}, "the_broken_bond_in_PBE0-D3(BJ)": {"ligand": "Br", "distances_Å": {"Re–Br": 2.37}, "bond_order": 0.99, "relaxed_force_constant_N_per_m": 228, "ligand's_intrinsic_charge_e": -0.24, "ligand's_Bader_charge_e": -0.36, "electronic_energy_to_part_the_unrelaxed_fragments_kJ_per_mol": 315, "their_relaxation_afterwards_kJ_per_mol": {"the rest": -41, "the ligand": 0}}, "ceilings_on_the_rate": {"method": "A rough ceiling, as no path was searched: the equilibrium constant, times the rate at which the two products would rejoin if every collision of hard spheres 5 Å across did so, and at most kT/h. A barrier to rejoining, a change of spin or the need to line up makes the real rate lower, perhaps by powers of ten. It's the forward rate alone, in the high-pressure limit, so a small molecule at a reactor's pressure can be far slower, and a surface far faster. The rates aren't checked against measurements, and an error of 10 kJ/mol changes one 8-fold at 300 °C. The methods share their entropies, whose error can be tenfold too, and isn't in the spread.", "200 °C": {"log10_of_the_rate_per_s": {"ωB97M-V": -9.2, "PBE0-D3(BJ)": -11.5, "r²SCAN-D4": -13.3, "ωB97M(2)": -12.2, "CCSD(T)": -10.4}, "spread_across_methods_in_powers_of_ten": 4.2, "in_ωB97M-V": {"set_by": "the products' parting", "ΔH_kJ_per_mol": 238, "log10_of_the_prefactor_of_exp(−ΔH/RT)_per_s": 17.1}}, "300 °C": {"log10_of_the_rate_per_s": {"ωB97M-V": -4.6, "PBE0-D3(BJ)": -6.5, "r²SCAN-D4": -8.0, "ωB97M(2)": -7.1, "CCSD(T)": -5.6}, "spread_across_methods_in_powers_of_ten": 3.5, "in_ωB97M-V": {"set_by": "the products' parting", "ΔH_kJ_per_mol": 237, "log10_of_the_prefactor_of_exp(−ΔH/RT)_per_s": 17.1}}, "400 °C": {"log10_of_the_rate_per_s": {"ωB97M-V": -1.3, "PBE0-D3(BJ)": -3.0, "r²SCAN-D4": -4.3, "ωB97M(2)": -3.5, "CCSD(T)": -2.2}, "spread_across_methods_in_powers_of_ten": 2.9, "in_ωB97M-V": {"set_by": "the products' parting", "ΔH_kJ_per_mol": 237, "log10_of_the_prefactor_of_exp(−ΔH/RT)_per_s": 17.1}}}, "species": [{"species": "ReBr4", "name": "rhenium tetrabromide", "formula": "Br4Re", "spin": "quartet", "⟨S²⟩_in_ωB97M-V": 3.772, "spins_tried": ["doublet", "quartet"], "electronic_energies_of_other_low_spins_over_this_one_kJ_per_mol": {"doublet": {"ωB97M-V": 19.8, "PBE0-D3(BJ)": 22.5, "r²SCAN-D4": 22.3, "ωB97M(2)": 9.4}}, "starts_relaxed": {"by the learned potential": 34, "by DFT, until clearly higher": 10}, "in_PBE0-D3(BJ)": {"bonds_to_the_centre": [{"ligand": "Br", "count": 4, "distances_Å": {"Re–Br": 2.37}, "bond_order": 0.99, "relaxed_force_constant_N_per_m": 228, "ligand's_intrinsic_charge_e": -0.24}], "angles_degrees": {"Br–Re–Br": [94, 118]}, "centre's_charge_e": {"intrinsic": 0.97, "Bader": 1.43}, "centre's_intrinsic_spin_population": 2.45, "dipole_moment_D": 0.0, "highest_filled_level_eV": -6.7, "orbital_gap_eV": 2.89, "zero_point_energy_kJ_per_mol": 8.3, "entropy_at_298_K_J_per_mol_K": 425, "strongest_harmonic_infrared_bands_[cm⁻¹,km/mol]": [[263, 59], [297, 44]], "atoms_Å": "Re 0.000 0.000 0.000; Br 0.483 -2.150 -0.872; Br -2.254 0.493 0.541; Br 0.970 1.139 -1.837; Br 0.802 0.518 2.169"}}, {"species": "ReBr3", "name": "rhenium tribromide", "formula": "Br3Re", "spin": "quintet", "⟨S²⟩_in_ωB97M-V": 6.024, "spins_tried": ["singlet", "triplet", "quintet"], "electronic_energies_of_other_low_spins_over_this_one_kJ_per_mol": {"triplet": {"ωB97M-V": 33.8, "PBE0-D3(BJ)": 42.6, "r²SCAN-D4": 33.1, "ωB97M(2)": 21.6}, "broken-symmetry singlet (a mixture of spins, with ⟨S²⟩ = 1.20 in ωB97M-V)": {"ωB97M-V": 66.7, "PBE0-D3(BJ)": 70.9, "r²SCAN-D4": 49.1, "ωB97M(2)": 54.8}}, "starts_relaxed": {"by the learned potential": 54, "by DFT, until clearly higher": 15}, "in_PBE0-D3(BJ)": {"bonds_to_the_centre": [{"ligand": "Br", "count": 3, "distances_Å": {"Re–Br": 2.383}, "bond_order": 0.97, "relaxed_force_constant_N_per_m": 208, "ligand's_intrinsic_charge_e": -0.29}], "angles_degrees": {"Br–Re–Br": [96, 132]}, "centre's_charge_e": {"intrinsic": 0.94, "Bader": 1.25}, "centre's_intrinsic_spin_population": 3.59, "dipole_moment_D": 0.76, "highest_filled_level_eV": -6.72, "orbital_gap_eV": 2.96, "zero_point_energy_kJ_per_mol": 5.8, "entropy_at_298_K_J_per_mol_K": 390, "strongest_harmonic_infrared_bands_[cm⁻¹,km/mol]": [[237, 1], [273, 19], [289, 58]], "atoms_Å": "Re 0.000 0.000 0.000; Br 1.245 -1.006 -1.765; Br 0.389 2.254 -0.669; Br -1.221 -0.930 1.821"}}, {"species": "Br", "name": "bromine atom", "formula": "Br", "smiles": "[Br]", "spin": "doublet", "⟨S²⟩_in_ωB97M-V": 0.752}], "notes_on_the_results": {"doubts": ["In ωB97M-V the doublet of ReBr4 is only 20 kJ/mol higher, which is too little to be sure of its spin."]}, "run_times": ["search over shapes, conformers and spins, with the learned potential OrbMol-v2, 2 runs (4 to 5 atoms): 28 to 29 s each on 4 vCPUs (AMD EPYC).", "PBE0-D3(BJ) relaxations and vibrations, in the DFT code (5 atoms): 9,789 s on 8 vCPUs (AMD EPYC).", "single points in four functionals, with PBE0's charges and bond orders, in the DFT code, 2 runs (5 atoms): 297 to 664 s each on 8 vCPUs (AMD EPYC).", "PBE0-D3(BJ) relaxations and vibrations, in the DFT code, 2 runs (1 to 4 atoms): 7 to 13,384 s each on 4 vCPUs (AMD EPYC, Intel Xeon).", "single points in four functionals, with PBE0's charges and bond orders, in the DFT code, 4 runs (1 to 4 atoms): 12 to 804 s each on 4 vCPUs (AMD EPYC, Intel Xeon).", "PBE0 single points without and with spin–orbit coupling, in the DFT code, 3 runs (2 to 5 atoms): 3 to 223 s each on 4 vCPUs (AMD EPYC).", "CCSD(T) in a triple-zeta basis, and MP2 in a quadruple-zeta one, in the DFT code, in which at least one calculation stopped for want of memory (5 atoms): 516 s on 16 vCPUs (AMD EPYC).", "CCSD(T) in a triple-zeta basis, and MP2 in a quadruple-zeta one, in the DFT code (5 atoms): 660 s on 32 vCPUs (AMD EPYC).", "CCSD(T) in a triple-zeta basis, and MP2 in a quadruple-zeta one, in the DFT code (4 atoms): 406 s on 16 vCPUs (AMD EPYC).", "CCSD(T) in a triple-zeta basis, and MP2 in a quadruple-zeta one, in the DFT code (1 atoms): 4 s on 4 vCPUs (AMD EPYC).", "PBE0-D3(BJ) single points of the two unrelaxed fragments, in the DFT code (4 atoms): 60 s on 4 vCPUs (AMD EPYC)."]}